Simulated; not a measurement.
{"material": "amorphous Sb₉Ga₇Se₅₈.₈Te₂₅.₂", "family": "chalcogenide glasses", "design": {"Ge": 0, "As": 0, "Sb": 9, "Si": 0, "Ga": 7, "chalcogens": {"Se": 70, "Te": 30}}, "nominal_atomic_percent": {"Sb": 9, "Ga": 7, "Se": 58.8, "Te": 25.2}, "method": "One small cell of this glass, which a learned potential quenched from the melt. r²SCAN-D3 in the DFT code relaxed the atoms without spin, in a cell whose volume the potential had set, and HSE06 was run on the result. A gap lies between a cell's highest filled and lowest empty levels at Γ. The gap without tail states leaves about four orbitals per hundred atoms out of each band. The formation energy is from the elements' crystals, with no correction. The quench is many orders of magnitude faster than any real melt's, and the glass has no hydrogen or pores, so a deposited film may be denser or lighter. This composition may crystallise or unmix when it is really melted. In tests r²SCAN-D3 lowered the potential's resting cells by 20 to 75 meV/atom, so the potential's structures are approximate. No glass with Sb and without Ge was compared with measurements. In such selenides this potential has given Sb four Se at 2.72 Å, where measured Ge–Ga–Sb–Se glasses have three at 2.58 Å, so this network may be its artefact.", "check_against_measurements": "None of these values has been checked against measurements.", "atoms_in_the_cell": {"Ga": 5, "Sb": 7, "Se": 46, "Te": 20}, "shows_crystalline_order": false, "formation_energy_ev_per_atom": -0.06, "relaxation": {"converged": true, "steps": 20, "energy_change_ev": -3.79, "largest_force_left_ev_per_angstrom": 0.043}, "structure_from_the_learned_potential": {"cubic_cell_side_angstrom": 13.51, "positions_angstrom": {"Ga": [[9.428, 5.147, 0.305], [4.291, 4.433, 6.905], [3.419, 5.092, 10.832], [6.561, 3.634, 12.548], [4.972, 2.067, 9.822]], "Sb": [[12.859, 4.354, 2.116], [7.532, 4.576, 4.469], [10.025, 7.053, 9.394], [12.784, 4.361, 9.014], [1.537, 10.489, 5.598], [6.406, 1.367, 6.211], [1.34, 8.141, 12.461]], "Se": [[11.222, 9.016, 8.126], [0.949, 0.649, 5.094], [3.94, 2.174, 6.235], [0.305, 4.917, 13.058], [12.585, 6.81, 12.41], [2.253, 5.722, 7.249], [4.536, 9.436, 12.988], [7.881, 0.216, 2.709], [7.718, 7.414, 8.202], [10.89, 6.073, 1.94], [9.049, 11.111, 9.527], [1.86, 3.219, 10.959], [3.585, 11.229, 9.828], [3.17, 8.357, 4.81], [11.398, 2.153, 1.101], [0.267, 10.105, 11.069], [9.404, 11.565, 6.143], [8.001, 3.34, 0.941], [5.331, 5.842, 5.219], [2.279, 7.121, 10.263], [7.708, 3.514, 6.835], [10.636, 5.138, 7.753], [1.399, 9.499, 8.032], [1.726, 2.667, 1.661], [12.373, 1.759, 12.513], [3.806, 11.746, 6.134], [5.417, 1.599, 12.096], [3.826, 9.204, 1.708], [9.078, 6.611, 5.209], [0.43, 0.05, 12.799], [8.286, 10.854, 13.201], [2.644, 1.644, 9.386], [8.049, 7.17, 13.402], [12.603, 1.733, 8.888], [6.509, 0.597, 8.685], [8.055, 4.207, 10.698], [10.33, 10.755, 4.13], [1.049, 6.206, 3.343], [13.228, 7.911, 7.574], [8.331, 8.176, 3.645], [11.773, 3.667, 4.6], [5.248, 4.473, 9.217], [10.219, 4.256, 11.701], [0.66, 4.111, 6.796], [9.864, 2.784, 3.666], [0.137, 12.624, 6.633]], "Te": [[6.29, 10.896, 9.453], [10.028, 0.542, 6.108], [6.638, 6.968, 2.099], [5.511, 2.394, 2.719], [3.779, 11.812, 12.27], [1.749, 11.097, 2.25], [10.15, 1.201, 8.807], [3.278, 4.154, 2.918], [12.323, 11.371, 12.692], [13.476, 13.34, 2.885], [4.712, 5.409, 13.068], [6.148, 11.849, 2.538], [5.084, 9.592, 5.892], [10.125, 9.079, 12.871], [10.283, 12.65, 2.403], [6.287, 8.231, 10.133], [12.948, 7.98, 4.248], [3.946, 13.484, 2.428], [8.965, 12.662, 11.528], [13.029, 9.373, 1.825]]}}, "structure_relaxed_by_dft": {"cubic_cell_side_angstrom": 13.51, "positions_angstrom": {"Ga": [[9.438, 5.077, 0.256], [4.181, 4.547, 6.835], [3.407, 5.14, 10.786], [6.485, 3.75, 12.56], [5.053, 2.19, 9.827]], "Sb": [[12.888, 4.207, 1.584], [7.618, 4.635, 4.515], [9.773, 7.257, 9.305], [12.712, 4.604, 9.039], [1.494, 10.743, 5.784], [6.233, 1.406, 6.155], [1.326, 7.954, 12.357]], "Se": [[11.167, 9.125, 8.035], [13.474, 0.824, 5.807], [3.638, 2.251, 6.355], [13.239, 4.776, 12.482], [12.418, 6.932, 12.222], [2.164, 5.867, 6.658], [4.443, 9.035, 12.877], [7.821, 13.382, 2.84], [7.625, 7.8, 7.839], [10.878, 5.926, 1.915], [8.895, 10.794, 9.323], [1.84, 3.196, 10.668], [3.596, 11.652, 10.15], [3.59, 8.676, 4.772], [11.261, 2.023, 0.785], [0.385, 10.068, 11.08], [9.36, 11.594, 6.005], [7.802, 3.521, 1.016], [5.273, 5.64, 4.97], [2.072, 6.979, 10.092], [7.679, 3.487, 6.813], [10.515, 5.308, 7.755], [1.377, 9.326, 7.966], [1.779, 2.659, 1.098], [12.754, 1.429, 12.55], [3.733, 11.858, 6.681], [5.295, 1.711, 12.122], [3.903, 9.079, 1.753], [9.142, 6.733, 5.17], [0.594, 13.213, 13.441], [8.549, 11.031, 13.364], [2.755, 1.682, 9.171], [8.035, 7.229, 13.277], [12.421, 1.958, 8.96], [6.492, 0.722, 8.662], [7.872, 4.6, 10.725], [11.11, 11.124, 4.47], [1.308, 5.946, 2.26], [13.095, 7.927, 7.356], [7.963, 8.316, 3.784], [12.242, 3.37, 4.247], [5.145, 4.596, 9.125], [10.064, 4.287, 11.583], [0.614, 4.121, 6.889], [10.278, 2.587, 3.519], [0.147, 12.451, 7.234]], "Te": [[6.29, 11.081, 9.914], [9.475, 0.604, 6.36], [6.586, 7.142, 2.049], [5.453, 1.958, 2.534], [4.377, 11.638, 12.515], [1.944, 10.753, 1.903], [9.95, 1.378, 9.007], [3.172, 3.629, 2.972], [12.573, 11.219, 12.893], [0.21, 0.155, 3.368], [4.568, 5.54, 13.064], [6.145, 11.601, 2.835], [5.349, 10.138, 5.712], [9.866, 8.917, 0.383], [10.985, 13.098, 2.772], [5.874, 8.31, 9.617], [0.318, 7.403, 4.095], [3.845, 13.29, 3.182], [9.424, 12.274, 11.257], [13.092, 9.28, 2.178]]}}, "run_times": ["a learned potential's quench at 0.5 K/ps in LAMMPS, 4 melts to a run, 4 runs (400 to 401 atoms): 4,164 to 7,686 s each on 4 vCPUs (AMD EPYC, Intel Xeon).", "a learned potential's quench of 6 small cells in LAMMPS (78 atoms): 258 s on 4 vCPUs (AMD EPYC).", "r²SCAN-D3 relaxation, 6 runs (78 to 82 atoms): 207 to 572 s each on 16 vCPUs (AMD EPYC, Intel Xeon).", "r²SCAN-D3 single point, 6 runs (78 to 82 atoms): 8 to 27 s each on 16 vCPUs (AMD EPYC, Intel Xeon).", "HSE06 single point, 6 runs (78 to 82 atoms): 32 to 102 s each on 16 vCPUs (AMD EPYC, Intel Xeon)."]}